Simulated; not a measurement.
{"formula": "Tl4CdPu3O12", "space_group": "Im-3m", "property": "refractive index and optical absorption", "method": {"name": "r²SCAN by independent particles, moved to HSE06's gap, without excitons, local fields, phonons or spin–orbit coupling", "program": "dft", "known_error": "In our test on PbTe, whose gap spin–orbit coupling nearly closes, this method falsely made it a solar cell of 28% efficiency."}, "notes": ["Spin–orbit coupling, which is left out, splits a partly filled f shell, and may change the gap and this spectrum markedly.", "The onsets share the error of HSE06's gap. We have no test on such magnets, and in our tests on four magnetic dioxides of actinides HSE06 missed the measured gap by 0.3 eV on average.", "Coordinates of k are in the reciprocal axes of the conventional cell.", "The remaining notes are on the crystal's structure and ground state.", "A partly filled 5f shell has several states in r²SCAN, and a calculation can end in one that is up to 0.1 eV per atom above the lowest, with another gap and another ranking of the magnetic orders.", "r²SCAN puts the filled 5f levels of plutonium too high and the empty ones too low, so the real gap may be much wider than r²SCAN's, as it was by 1.5 to 2 eV in our tests of three dioxides.", "The ground state's two gaps alone don't show whether spin–orbit coupling has inverted the bands.", "With spin–orbit coupling a gap in r²SCAN is usually too narrow, unless the bands are inverted, so it needn't be nearer the real one than the gap without.", "r²SCAN can choose the wrong magnetic order, or give one to a crystal that really has none."], "caution": "Some of these results are doubtful; see the notes after them.", "values": {"refractive_index_at_long_wavelengths": 2.6, "electronic_permittivity": 6.78, "refractive_index_at_589_nm": 3.57, "abbe_number": null, "onset_of_direct_absorption_at_1_per_μm_eV": 1.97, "onset_above_band_gap_eV": 0.1, "onset_of_direct_absorption_at_10_per_μm_eV": 2.01, "direct_absorption_at_589_nm_per_μm": 21, "efficiency_of_an_ideal_solar_cell_0.5_μm_thick_by_direct_absorption_percent": 21.9}, "structure": {"cell": {"a": 8.563}, "sites": [["Tl", "8c", 0.25, 0.25, 0.25], ["Cd", "2a", 0, 0, 0], ["Pu", "6b", 0, 0.5, 0.5], ["O", "12d", 0.25, 0, 0.5], ["O", "12e", 0.2751, 0, 0]], "relaxed_in": "r²SCAN", "starting_structure": "a calculated one from the Alexandria database"}, "ground_state": {"method": "r²SCAN", "program": "dft", "energy_above_hull_meV_per_atom": 93, "magnetic_order": "ferromagnetic"}, "notes_on_the_results": {"notes": ["Spin–orbit coupling takes much of r²SCAN's gap, so this spectrum, which lacks it, may be far from the real one.", "Every transition is moved up by 1.40 eV, which makes the least direct gap 1.97 eV, as in HSE06. The band gap in HSE06 is 1.87 eV, and without phonons nothing is absorbed between the two. The calculated cell is nearly 4 copies of a smaller one, whose bands it folds together, so the least direct gap here may be an indirect gap of that smaller cell.", "The transition across r²SCAN's least direct gap, at a point near k = (0.5, 0.5, 0.25) in this cell's folded zone, is weak: its Kane energy 2|p|²/m is 0.08 eV, as a mean over polarisations. No transition at that point up to 3.0 eV higher has a mean Kane energy of 1 eV. But absorption is strong just above that gap, so the transition across the least direct gap doesn't describe the edge.", "Up to 9 eV, the mean ε₂, smoothed by 0.1 eV, has peaks of 7.0 at 2.2 eV, 2.7 at 3.7 eV and 7.4 at 6.8 eV.", "Light of 589 nm lies above the direct gap, so the index there is the real part of a complex one, which we haven't tested and which can change fast with the wavelength. The index doesn't rise from 656 nm to 486, where it is 3.24 and 2.19, so it has no Abbe number.", "Sunlight (AM1.5G) offers 17.7 mA/cm² above the band gap of 1.87 eV, of which a film 500 nm thick on a mirror, with no reflection at its front, absorbs 15.2 by direct transitions. With only the radiative loss of a perfect absorber with that gap, a film's efficiency would be 21.9%. That is as uncertain as the absorption near the edge.", "The shift exceeds the gap that it corrects, so the strength of the absorption near the edge is uncertain. Where that absorption is strong, the index is uncertain too, even at long wavelengths. In a magnet one shift for all transitions is crude, and those within an ion's own shell, which colour many such crystals, are missing. With Tl and Pu, spin–orbit coupling could lower the edge by anything from almost nothing to about 1.2 eV, and no value from this spectrum is corrected for that. If p, d or f levels of Tl and Pu form a band edge, spin–orbit coupling mixes them, which can brighten a weak or forbidden transition, though not one that parity forbids. r²SCAN misplaces the f levels of Pu, so the transitions from or to them are unreliable.", "The remaining notes are on the crystal's structure and ground state.", "The ground state's moments on plutonium are the spins alone, without the orbital moments that spin–orbit coupling brings. The real moments on plutonium, and their order, may be quite different, or they may vanish."]}, "run_times": {"this_property": ["HSE06 single point with band energies, 2 runs (20 atoms, 3×3×3 k-mesh, bands at 4 k-points, spin-polarised): 3.4 to 5.6 min each on 16 vCPUs (Intel Xeon).", "PBEsol+U single point, 2 runs (20 atoms, 2×2×2 k-mesh, spin-polarised): 8 s each on 4 vCPUs (Intel Xeon).", "PBEsol+U search for the lowest filling of the orbitals (20 atoms, 2×2×2 k-mesh, spin-polarised, light settings): 2.3 min on 4 vCPUs (Intel Xeon).", "r²SCAN single point with independent-particle optics, 2 runs (20 atoms, 256 k-points, spin-polarised): 65 s (1 k-point for the optics, 63 empty bands) and 14 min (101 empty bands, k·p interpolation between the k-points) on 16 vCPUs (Intel Xeon).", "Together these used 6.6 vCPU-hours."]}}